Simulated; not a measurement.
{"step": "a step that breaks Al220–O269 and O254–H287 and forms Al220–O254 and O269–H287, which the search gave in place of Al–O + HF → Al–F + H–O", "site": "one of the stack's own Al–O bonds", "place": "1.1 Å into the amorphous Al₂O₃ from interface 2, the N face, (000-1), of GaN under Al₂O₃", "stack": "Al₂O₃ on GaN(0001)", "model": "The clean cell has 285 atoms and is 11.5 × 11.5 Å in the plane. It repeats 13 Å of GaN and 11 Å of amorphous Al₂O₃, with no vacuum. The cell is a periodic stack of 13 Å of GaN(0001), at its own r²SCAN lattice in the plane, and 11 Å of amorphous Al₂O₃, of about 3.2 g/cm³. The channel's two faces have 14 Ga–O, 12 N–Al, 3 N–H and 1 Ga–H bonds. The film has just enough oxygen to close every shell. The learned potentials NEP89 and PET-MAD melted the film and cooled it over about 110 ps, with restraints that kept the faces' chosen bonds, the layers and a small dipole, and hindered its crystallising. It was chosen from several such quenches for a clean gap and a weak field in the channel, in r²SCAN. r²SCAN made and undid 24 defects in it, to let it settle, and relaxed its atoms and its period. A real interface has many local structures, and this is only one model. The disorder of so small a cell leaves a built-in field of about 0.9 V/nm in the film, in HSE06, which shifts its levels with depth. The Al₂O₃ has partly ordered, following the crystal, with its O in five planes, so it is no true glass, though its band edges are taken as the glass's.", "method": "Plane-wave PAW DFT in our DFT code, with waves that fade out about a cutoff of 510 eV and end at 561, the one k-point (¼, ¼, ¼) and 0.01 eV of Gaussian smearing. A model of springs sketched routes for this step, with its possible partners and the sides from which they meet. PET-MAD and another learned potential followed those, and proposed 2 routes. The meta-GGA r²SCAN took a single point at each one's top, and relaxed the ends of each, with all atoms free in a fixed lattice. It ran a climbing-image nudged elastic band of five inner images on 1 of them. The screened hybrid HSE06 then relaxed that route's ends and band again. The values in the double range-separated hybrid HISS are single points on HSE06's structures. The values in r²SCAN+rVV10 and the GGA RPBE are single points on r²SCAN's structures. The periodic images of each stage's fitted dipole are removed by this study's own model of layered dielectrics. Every functional's start, top and end were solved with a search for lower electronic states. This is one step at one site of one model, and another mechanism can be lower. The energies have no vibrations, tunnelling or temperature.", "known_errors": "Against 10 measured activation energies of H₂'s reaction with dangling bonds and of the H's loss, with zero-point terms, HSE06 was 0.35 eV off on average (16% of their size). That missed our marks, but beat predicting no change between like cases. The others' mean misses were: HISS 0.36 eV (17%), r²SCAN 0.39 eV (18%). At the Si and Ge of a channel, its barriers counted from H₂ in the gas were on average 0.33 eV too low (21%), and its energies to free an H atom 0.48 eV too high (18%). Some of the measured barriers count from H₂ dissolved in the oxide, which could move that first error by 0.1 eV (6%) either way. Those are all in Si, SiGe, SiC or SiO₂, and no other material's, passivant's or step's energy was checked. In 162 cases drawn at random, a wider search from another seed found a top over 0.1 eV lower in r²SCAN for 11, by up to 1.05 eV (65% of its barrier). In 124 cases, VASP's r²SCAN barrier on the same structures differed by 0.01 eV on average (0.9%).", "notes": ["The path was begun for the named step, so a more direct one between these ends can be much lower.", "In HSE06 and r²SCAN the step between the relaxed ends differs from its name, as O254–H287 also breaks and F286–H287 is parted at both ends.", "In r²SCAN the path passes a well of at least 0.56 eV, so it is more than one step, and only one of its tops was climbed."], "conventions": "The reaction energy is the end's less the start's. Each is this route's own local minimum, with the reactants or the products side by side, and their lowest form can lie well under it. Atoms keep their numbers in the clean stack, but for added ones and the site's own H, which follow those, and z runs across the layers. Each near atom is given in one periodic image, so a bond may cross the cell's edge. An IAO charge is an atom's charge in our DFT code's intrinsic atomic orbitals.", "bonds_in_HSE06": {"broken": ["Al220–O269", "O254–H287"], "formed": ["Al220–O254", "O269–H287"]}, "barrier_eV": {"HSE06": 2.39, "HISS": 2.6, "r²SCAN": 2.38, "r²SCAN+rVV10": 2.36, "RPBE": 2.09}, "reverse_barrier_eV": {"HSE06": 2.01, "HISS": 2.17, "r²SCAN": 1.99, "r²SCAN+rVV10": 1.97, "RPBE": 1.72}, "reaction_energy_eV": {"HSE06": 0.38, "HISS": 0.43, "r²SCAN": 0.38, "r²SCAN+rVV10": 0.39, "RPBE": 0.37}, "eV over the neutral site alone and HF in the gas": {"start": {"HSE06": 0.06, "HISS": -0.2, "r²SCAN": -0.14, "r²SCAN+rVV10": -0.31, "RPBE": 1.03}, "top": {"HSE06": 2.45, "HISS": 2.4, "r²SCAN": 2.24, "r²SCAN+rVV10": 2.04, "RPBE": 3.12}, "end": {"HSE06": 0.44, "HISS": 0.23, "r²SCAN": 0.25, "r²SCAN+rVV10": 0.07, "RPBE": 1.4}}, "agreement_of_the_functionals": {"spread_of_the_barrier": "0.51 eV, or 21% of HSE06's barrier", "all_give_the_reaction_energy_one_sign": true}, "paths": {"HSE06": {"distance_along_it_angstrom": [0.0, 2.03, 3.18, 5.41, 7.1, 8.63, 10.05], "uncorrected_energy_eV": [0.0, 0.54, 0.53, 0.53, 2.39, 0.95, 0.38], "lengths_angstrom": {"Al220–O254": [3.05, 1.87, 1.86, 1.89, 1.8, 1.78, 1.8], "Al220–O269": [1.85, 1.9, 1.96, 2.19, 2.71, 3.0, 2.84], "Al220–F286": [1.81, 2.98, 3.32, 1.98, 2.21, 1.85, 1.81], "O254–H287": [0.96, 1.02, 1.22, 1.83, 2.55, 3.32, 3.67], "O269–H287": [3.63, 3.06, 3.17, 2.78, 1.55, 0.96, 0.98], "F286–H287": [1.48, 1.3, 1.06, 1.6, 0.98, 1.66, 2.23]}}, "r²SCAN": {"distance_along_it_angstrom": [0.0, 2.02, 3.52, 5.69, 7.34, 8.92, 10.33], "uncorrected_energy_eV": [0.0, 0.56, 1.06, 0.5, 2.38, 0.92, 0.38], "lengths_angstrom": {"Al220–O254": [3.06, 1.88, 1.82, 1.88, 1.8, 1.78, 1.8], "Al220–O269": [1.86, 1.91, 2.01, 2.39, 2.73, 3.01, 2.84], "Al220–F286": [1.81, 2.96, 3.34, 1.95, 2.17, 1.85, 1.81], "O254–H287": [0.96, 1.03, 1.72, 1.85, 2.57, 3.35, 3.67], "O269–H287": [3.64, 3.06, 3.02, 2.82, 1.56, 0.96, 0.98], "F286–H287": [1.49, 1.29, 0.97, 1.61, 0.99, 1.69, 2.23]}}}, "hydrogen's_vibrations_in_r²SCAN": {"moving_atoms_with_all_others_held": ["H287"], "harmonic_modes_per_cm": {"start": [787, 1024, 3532], "top": ["884i", 1426, 2635], "end": [764, 1232, 3111]}, "zero_point_energy_to_add_eV": {"barrier": {"H": -0.079, "D": -0.056}, "reverse_barrier": {"H": -0.065, "D": -0.046}, "reaction_energy": {"H": -0.015, "D": -0.01}}}, "rates": {"about": "Estimates as (kT/h) exp(−barrier/kT), with any zero-point term above, and with no entropy or tunnelling. They are for atoms that already lie as at that end, so the supply of a reactant isn't in them. A barrier under 0.15 eV has none, nor has a path with no top between its ends, or an end that is held or that lies over a dip. The isotope ratio is from the harmonic partition functions of the modes above. An error of 0.1 eV is a factor of 18 at 125 °C, and of 6 at 400 °C.", "forward at 125 °C": {"log10_per_second": {"HSE06": -16.3, "HISS": -19.0, "r²SCAN": -16.2, "r²SCAN+rVV10": -16.0, "RPBE": -12.5}, "spread_in_decades": 6.5, "rate_over_that_with_D_for_every_moving_H": 2.2}, "forward at 400 °C": {"log10_per_second": {"HSE06": -4.2, "HISS": -5.7, "r²SCAN": -4.1, "r²SCAN+rVV10": -3.9, "RPBE": -1.9}, "spread_in_decades": 3.8, "rate_over_that_with_D_for_every_moving_H": 1.8}, "reverse at 125 °C": {"log10_per_second": {"HSE06": -11.7, "HISS": -13.7, "r²SCAN": -11.4, "r²SCAN+rVV10": -11.2, "RPBE": -8.0}, "spread_in_decades": 5.7, "rate_over_that_with_D_for_every_moving_H": 1.9}, "reverse at 400 °C": {"log10_per_second": {"HSE06": -1.4, "HISS": -2.6, "r²SCAN": -1.3, "r²SCAN+rVV10": -1.1, "RPBE": 0.8}, "spread_in_decades": 3.4, "rate_over_that_with_D_for_every_moving_H": 1.6}}, "electrons_in_HSE06": {"gap of GaN, eV": 3.21, "start": {"iao_charges": {"F286": -0.5, "H287": 0.39, "Al220": 1.3, "O269": -0.9}}, "top": {"iao_charges": {"F286": -0.37, "H287": 0.42, "Al220": 1.26, "O269": -0.88}}, "end": {"iao_charges": {"F286": -0.5, "H287": 0.37, "Al220": 1.29, "O269": -0.79}}}, "ends_in_HSE06": {"start": [{"atom": "F286", "bonds_angstrom": {"Al220": 1.812, "Al259": 2.097}, "bond_angles_degrees": [100.5]}, {"atom": "H287", "bonds_angstrom": {"O254": 0.962}}, {"atom": "Al220", "bonds_angstrom": {"F286": 1.812, "O242": 1.848, "O269": 1.85, "N5": 1.925, "O282": 1.978}}, {"atom": "O269", "bonds_angstrom": {"Al208": 1.715, "Al259": 1.818, "Al220": 1.85}, "bond_angles_degrees": [110.3, 113.3, 130.4]}], "end": [{"atom": "F286", "bonds_angstrom": {"Al220": 1.813, "Al259": 1.866}, "bond_angles_degrees": [135.0]}, {"atom": "H287", "bonds_angstrom": {"O269": 0.98}}, {"atom": "Al220", "bonds_angstrom": {"O254": 1.801, "F286": 1.813, "O242": 1.832, "N5": 1.925, "O282": 2.079}}, {"atom": "O269", "bonds_angstrom": {"H287": 0.98, "Al208": 1.718, "Al259": 1.846}, "bond_angles_degrees": [103.2, 114.4, 142.2]}]}, "near_atoms_in_HSE06_angstrom": {"start": {"H287": [1.52, 1.34, -0.02], "F286": [0.46, 0.46, 0.52], "O269": [-0.58, -1.57, 0.55], "O193": [0.5, 0.68, -2.12], "Al259": [-1.56, -0.05, 0.78], "Al220": [1.23, -1.17, 0.61], "O210": [-1.64, 1.64, 0.06], "Al240": [-0.04, -1.0, -2.26], "Al244": [-0.97, 1.56, -1.62], "O282": [1.07, -1.96, -1.2], "O254": [2.36, 1.44, -0.48], "O266": [-1.63, -0.34, -1.82], "H166": [0.53, 2.24, 1.62], "N5": [1.47, -0.9, 2.5], "N15": [-1.6, -0.02, 2.63], "Al248": [2.24, 1.08, -2.32], "Ga16": [0.19, 0.42, 3.2], "Al208": [-0.93, -3.2, 0.94], "O216": [-3.16, -0.73, 0.35], "N1": [0.61, 2.26, 2.64], "O242": [2.97, -1.57, 0.14], "O237": [-0.8, -3.36, -2.33], "N14": [-0.76, -3.16, 2.75], "Al195": [0.77, -3.81, -1.47], "Al188": [3.93, 1.59, 0.38], "O264": [0.31, -4.25, 0.27], "O187": [-2.53, -3.67, 0.45]}, "top, those over 0.1 Å from the start": {"H287": [0.0, 0.0, 0.0], "F286": [0.33, 0.68, 0.63], "O269": [-0.81, -1.31, 0.16], "O193": [0.38, 0.48, -1.86], "Al259": [-1.88, 0.0, 0.83], "Al220": [1.85, -0.92, 0.5], "O210": [-1.83, 1.58, -0.01], "Al240": [-0.24, -1.27, -2.05], "Al244": [-1.1, 1.46, -1.69], "O282": [1.22, -1.95, -1.04], "O254": [2.47, 0.57, -0.29], "O266": [-1.83, -0.33, -2.09], "H166": [0.61, 2.34, 1.6], "N5": [1.56, -0.83, 2.39], "Al248": [2.11, 0.9, -2.11], "Ga16": [0.21, 0.46, 3.12], "Al208": [-0.86, -2.99, 0.78], "O216": [-3.4, -0.7, 0.3], "O242": [3.26, -1.95, 0.17], "O237": [-0.7, -3.23, -2.19], "N14": [-0.71, -3.03, 2.61], "Al195": [0.88, -3.83, -1.43], "Al188": [3.91, 1.45, 0.31]}, "end, those over 0.1 Å from the start": {"H287": [-0.29, -1.72, -0.28], "F286": [0.17, 0.33, 0.46], "O269": [-0.97, -1.69, 0.43], "O193": [0.5, 0.79, -2.16], "Al220": [1.68, -0.67, 0.5], "O210": [-1.73, 1.68, 0.04], "Al240": [0.04, -0.88, -2.33], "O282": [0.97, -1.83, -1.07], "O254": [2.4, 0.77, -0.3], "N5": [1.52, -0.81, 2.41], "Al248": [2.27, 1.02, -2.19], "Al208": [-1.02, -3.31, 1.0], "O216": [-3.27, -0.66, 0.33], "O242": [3.11, -1.76, 0.13], "Al188": [3.89, 1.49, 0.35], "O187": [-2.61, -3.75, 0.47]}}, "run_times": ["r²SCAN relaxation in our DFT code (285 atoms): 92 s on 16 vCPUs (AMD EPYC).", "r²SCAN single point with a search for lower states in our DFT code, 4 runs (285 to 287 atoms): 141 to 428 s each on 16 vCPUs (AMD EPYC, AMD EPYC 9755, Intel Xeon 6975P-C).", "sketches of the reaction's routes from a model of springs: 3 s on 2 vCPUs (Intel Xeon).", "searches for saddles and their ends with a learned potential, and not DFT (287 atoms): 49 s on one shared H100.", "r²SCAN single point in our DFT code, 2 runs (287 atoms): 126 to 164 s each on 16 vCPUs (Intel Xeon).", "r²SCAN relaxation of a reaction's end in our DFT code, 4 runs (287 atoms): 111 to 357 s each on 16 vCPUs (AMD EPYC, Intel Xeon, Intel Xeon 6975P-C).", "search of the reaction's routes with the learned potential PET-MAD (287 atoms): 1,562 s on 16 vCPUs (AMD EPYC).", "r²SCAN elastic band in our DFT code (287 atoms): 1,884 s on 16 vCPUs (Intel Xeon).", "HSE06 relaxation in our DFT code (285 atoms): 342 s on 16 vCPUs (AMD EPYC).", "HSE06 single point with a search for lower states in our DFT code (285 atoms): 611 s on 32 vCPUs (AMD EPYC).", "HSE06 relaxation of a reaction's end in our DFT code (287 atoms): 15 s on one H100.", "HSE06 relaxation of a reaction's end in our DFT code (287 atoms): 290 s on 16 vCPUs (AMD EPYC).", "HSE06 elastic band in our DFT code (287 atoms): 4,685 s on 32 vCPUs (Intel Xeon).", "HSE06 single point with a search for lower states in our DFT code, 3 runs (287 atoms): 41 s each on one H100.", "HISS single point with a search for lower states in our DFT code, 3 runs (287 atoms): 57 to 69 s each on one H100.", "HISS single point with a search for lower states in our DFT code (285 atoms): 607 s on 32 vCPUs (AMD EPYC).", "RPBE single point with a search for lower states in our DFT code, 4 runs (285 to 287 atoms): 188 to 323 s each on 16 vCPUs (AMD EPYC 9755, Intel Xeon, Intel Xeon Platinum 8488C).", "r²SCAN+rVV10 single point with a search for lower states in our DFT code, 4 runs (285 to 287 atoms): 236 to 280 s each on 16 vCPUs (AMD EPYC 9755, Intel Xeon, Intel Xeon 6975P-C).", "r²SCAN displacements of hydrogen in our DFT code, 3 runs (287 atoms): 287 to 373 s each on 16 vCPUs (AMD EPYC 9755, Intel Xeon 6975P-C)."]}